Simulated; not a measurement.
{"formula": "Sr4Se3S", "space_group": "P4/mmm", "property": "point defect", "of": {"defect": "Cr on Sr's site", "site": ["Sr", "2h", 0.5, 0.5, 0.2549]}, "method": {"name": "r²SCAN+rVV10 supercell at one k-point, searched from several starting structures in PBEsol, corrected for its size, and set against HSE06's band edges", "program": "VASP 6.6.1, with our DFT code for the band edges and the permittivity, and pydefect 0.10.1 for the correction", "known_error": "Twenty-nine levels of Ti to Cu, nearly all in tetrahedral semiconductors, were 0.2 eV from measured ones on average, but both in gaps of over 3.5 eV were 0.8 too high; formation energies were 0.5 eV off for Schottky and Frenkel pairs, nearly all in halides, and a like calculation of neutral oxygen vacancies was 0.8 eV off."}, "notes": ["Charges from +4 to −2 were calculated, in a supercell of 48 atoms whose images lie 9.8 Å apart. There, at one mean-value k-point, away from Γ, VASP relaxed 53 defect structures with PBEsol, and then, with r²SCAN+rVV10, the best at each charge that the defect held. A relaxation stops, often at its first step in the second functional, once it is predicted to gain under 4 meV more in the first or 8 meV in the second, and that gain is counted. One that runs out of steps may have up to 50 meV left. The size correction (after Kumagai and Oba) uses a static permittivity of 10.3 to 10.5 by axis. Of two sites it is on the one that is lowest at a charge of +4, by 0.05 eV in PBEsol. Its other charges were started only there, and on another site its levels may differ.", "The remaining notes are on the crystal's structure and ground state.", "The gap in r²SCAN+rVV10 is typically 20 to 30% too narrow, by our tests."], "caution": "Some of these results are doubtful; see the notes after them.", "structure": {"cell": {"a": 4.377, "c": 12.371}, "sites": [["Sr", "1a", 0, 0, 0], ["Sr", "1b", 0, 0, 0.5], ["Sr", "2h", 0.5, 0.5, 0.2549], ["Se", "1c", 0.5, 0.5, 0], ["Se", "2g", 0, 0, 0.2516], ["S", "1d", 0.5, 0.5, 0.5]], "relaxed_in": "r²SCAN+rVV10", "starting_structure": "a calculated one from the Open Quantum Materials Database"}, "values": {"host_band_gap_eV": 3.1, "stable_charges": [1, 0, -1], "transition_levels": [{"charges": "+1/0", "above_valence_band_eV": 1.34, "below_conduction_band_eV": 1.76}, {"charges": "0/-1", "above_valence_band_eV": 2.37, "below_conduction_band_eV": 0.73}], "formation_energy_with_fermi_level_at_valence_band_top_eV": {"+2": 0.58, "+1": 0.09, "0": 1.43, "-1": 3.79}, "formation_energy_with_fermi_level_in_mid_gap_eV": 1.43, "growth_for_these_energies": {"favours_the_defect": "most", "chemical_potentials_from_elements_at_0_K_eV": {"Cr": 0.0, "Sr": -3.17}, "in_equilibrium_with": ["the phases into which the crystal would decompose, in its place", "elemental Cr", "solid SrS from the Materials Project", "solid Cr₅S₆ from the Materials Project"]}, "unpaired_electrons": {"+1": 3, "0": 4, "-1": 5}, "capture_of_a_carrier": {"charge_before": 1, "captures": "electron", "zero_phonon_line_eV": 1.76, "relaxation_energy_eV": 0.75, "mean_phonon_energy_meV": 17, "huang_rhys_factor": 43.0, "classical_barrier_to_nonradiative_capture_eV": 0.34, "emission_peak_if_radiative_eV": 1.02, "emission_width_at_300_K_eV": 0.47}}, "ground_state": {"method": "r²SCAN+rVV10", "program": "our DFT code", "energy_above_hull_meV_per_atom": 8, "magnetic_order": "none"}, "notes_on_the_results": {"notes": ["Aligned by the mean electrostatic potential, HSE06's valence-band top lies 0.33 eV below r²SCAN+rVV10's, and its conduction-band bottom 0.19 eV above r²SCAN+rVV10's, whose gap is 2.58 eV with the supercell's settings. Unless it is said below, a deep level stays put while those edges move, so its depth changes by that edge's shift.", "At a charge of +1, with three unpaired electrons and 92% of the atoms' spin on one Cr, it has 1 S at 2.57 Å and 5 Se at 2.76 Å, where Sr had 1 S at 3.03 Å and 5 Se at 3.09 to 3.15 Å. At a charge of 0, with four unpaired electrons and 96% of the atoms' spin on one Cr, it has 5 Se at 2.77 to 3.30 Å and 1 S at 2.98 Å, where Sr had 1 S at 3.03 Å and 5 Se at 3.09 to 3.15 Å. At a charge of −1, with five unpaired electrons and 97% of the atoms' spin on one Cr, it has 1 S at 2.48 Å and 2 Se at 2.69 Å, where Sr had 1 S at 3.03 Å and 5 Se at 3.09 to 3.15 Å (of which 3 Se are now 3.68 to 3.98 Å away), and lies 0.9 Å off the site.", "These energies put the crystal 8 meV per atom above its competing phases of other formulas, which is within the functional's error, so it is taken as level with them, which narrows the chemical potentials' range or fixes them.", "At a charge of +1 the defect can capture an electron from the conduction-band bottom, which frees 1.76 eV. The atoms then move, by 5.5 amu^½ Å in mass-weighted distance, and give 0.75 eV to phonons, so the emission peaks at 1.02 eV. Of that relaxation, 0.21 eV is the correction for the cell's size, mostly for the ions' polarisation beyond it. The motion and its forces are only those within the cell. By the forces that set off that motion, the phonons' mean energy is 17 meV, and so the Huang–Rhys factor is 43. That makes the band 0.27 eV wide at half its height in the cold, and 0.47 eV at 300 K. The two states' parabolas cross 0.34 eV up, which is the classical barrier to capture without light. Any error in HSE06's gap passes into these energies. Stiff modes rule the phonons' mean energy, so the Huang–Rhys factor is a lower bound. This isn't the light of a transition within Cr's own d or f shells, which wasn't calculated. In our tests in GaN, this method's emission peaks were 0.15 to 0.9 eV too low.", "At a charge of +4, +2 and 0 at least one starting structure didn't settle, or rearranged the whole cell, and is left out. It didn't settle on every site, so a lower one may have been missed. Where Cr has a partly filled d or f shell, its levels are less sure, since r²SCAN misplaces such a shell.", "These numbers aren't settled, and are only for information. With the Fermi level at the valence-band top, the formation energy came out at 1.79 eV at a charge of +4.", "With the Fermi level at the valence-band top, the formation energy is 1.41 eV at a charge of +3 and 10.59 eV at −2. By these runs those charges are never stable, and in a larger cell the defect may not keep them.", "At a charge of +2, where it isn't stable, the last carriers may be the band's own, which only so small a cell holds near the defect. Only the nearest neighbours are listed, so longer bonds may be left out. HSE06 often makes so wide a gap too narrow, by a few tenths of an eV or, in the widest, by over 2 eV, so levels may lie further from one edge or both than is given, and one just inside the true gap may be missed. The edges' error also passes into the formation energies of charged states, and of those with a shallow or localised carrier.", "Another form of this crystal is 4 meV per atom lower, so this one may be unstable to a distortion that this supercell can't hold."]}, "run_times": {"this_property": ["Our DFT code, r²SCAN single point, 2 runs (8 atoms): 12 s (36 k-points) and 19 s (144 k-points) on 4 vCPUs (Intel Xeon).", "Our DFT code, r²SCAN single point with band energies, 3 runs (8 atoms): from 10 s (36 k-points, bands at 8 k-points) to 16 s (36 k-points, bands at 40 k-points) on 4 vCPUs (Intel Xeon), summing to 39 s.", "Our DFT code, HSE06 single point (8 atoms, 36 k-points): 24 s on 16 vCPUs (Intel Xeon).", "Our DFT code, r²SCAN DFPT Γ-point phonons, permittivity and Born charges with their ground state (8 atoms, 72 k-points, further k-points of its own for the field's response): 55 s on 16 vCPUs (Intel Xeon).", "pydefect, finite-size charge corrections, 48 runs: 1 to 4 s each on 4 vCPUs, summing to 1.8 min.", "Its runs, timed or not, include those on the perfect crystal, and any on an element, but not those behind its hull of competing phases."]}}